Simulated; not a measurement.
{"formula": "Sc4CoRu3", "space_group": "I4/mmm", "property": "magnetic ground state among collinear orders", "method": {"name": "r²SCAN", "program": "dft", "known_error": "On metals of V to Ni other than oxides and halides in our tests, it told rightly whether a magnet has a net moment or is an antiferromagnet in 82 of 96, made strong magnets' net moments 14% too large on average, and gave moments to 13 of 22 that have no magnetic order. Its competing phases and elements may have used any of our builds. Put on one zero, their energies agreed within 0.13 meV per atom in nine of ten, but about one magnetic run in fifty ended in another state."}, "notes": ["The moments are spins alone, and a site's is that within a sphere whose radius is about 0.4 of its atom's shortest bond.", "A label such as Ru2 counts that element's sites, in the structure's order.", "r²SCAN puts the magnetic metals Cr, Fe and Co too low in energy beside many of their compounds, so one that has been made can seem unstable, most of all where that element is among its competing phases.", "Plain r²SCAN's moments in the antiferromagnetic metals that we tested were about right where the measured ones are large, but 1 to 2 μB too high where those are about 2 μB or less. Plain r²SCAN also gives moments, small or large, to many metals that have no magnetic order."], "caution": "Some of these results are doubtful; see the notes after them.", "structure": {"cell": {"a": 4.498, "c": 12.792}, "sites": [["Sc", "8g", 0, 0.5, 0.126], ["Co", "2a", 0, 0, 0], ["Ru", "2b", 0, 0, 0.5], ["Ru", "4e", 0, 0, 0.249]], "relaxed_in": "r²SCAN", "starting_structure": "a calculated one from the Alexandria database"}, "values": {"magnetic_order": "antiferromagnetic", "kind_of_order_is_decided_in_this_method": true, "net_moment_μB_per_formula_unit": 0.0, "site_moments_μB": {"Sc": [0.08, -0.08, 0.0], "Co": [1.32, -1.32], "Ru2": [0.05, -0.05]}, "list_of_orders": [{"order": "the ground state's order (spins opposed in half of the Co–Co pairs at 4.50 Å and half at 7.11 Å)", "energy_meV_per_magnetic_atom": -74}, {"order": "parallel spins (1.0 μB on Co)", "energy_meV_per_magnetic_atom": 0}, {"order": "spins opposed in all of the Co–Co pairs at 4.50 Å and half at 7.11 Å", "energy_meV_per_magnetic_atom": 5.8}, {"order": "spins opposed in none of the Co–Co pairs at 4.50 Å and all at 7.11 Å (1.0 μB on Co)", "energy_meV_per_magnetic_atom": 6.3}]}, "ground_state": {"method": "r²SCAN", "program": "dft", "energy_above_hull_meV_per_atom": 8}, "notes_on_the_results": {"notes": ["By their coarse meshes of k-points, the list's energies can be several meV off.", "Spins are opposed in half of the Co–Co pairs at 4.50 Å and in all at 6.36 Å. The spins form alternating (101) layers, 4.2 Å apart.", "This is the lowest state found from five collinear starts. The list's distances and energies, per Co, are from rougher runs with fewer k-points, on the structure relaxed from parallel spins. With the two compared states relaxed and with the full k-points, this state lies 81 meV per Co below parallel spins. The list leaves out the state without moments, which lies at +58."]}}